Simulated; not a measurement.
{"formula": "GaZrS", "space_group": "P4/nmm", "property": "orbital make-up of the electronic states", "method": {"name": "r²SCAN, with Löwdin's projections of the states", "program": "our DFT code", "known_error": "In our tests on 61 crystals, our DFT code and VASP agreed within 0.05 eV on a centre and 1 point on a share nine times in ten, but another choice of orbitals often changes a share by 10 to 60% of itself, and typically moves a centre by 0.1 eV, or by 0.3 for an early metal's d and 0.7 for a metal's p."}, "notes": ["Our DFT code projects the states on free atoms' orbitals, made orthogonal by Löwdin's method, and our own script averages over energy, so counts and shares are approximate.", "A shell's centre is the mean energy of the middle 80% of its filled states, over all its element's atoms, and its marks are the means around their 10% and 90% points. Its count includes its share of the bonds, so a formally empty shell has one too.", "Energies are from the Fermi level, and states are counted down to −17 eV. A shell may have gaps between its marks, so its centre is a mean and needn't be a level. Weight in a distant band can pull a mark far out, and the centre too.", "Densities of states are of both spins, and are converged to about 5%, except beside narrow peaks and in dips. Those at the Fermi level are averaged over about 0.1 eV, so beside a steep edge they take in its tail.", "The rest of the states lies in shells that aren't named, such as most elements' outer s, or in no orbital, as between the atoms. Most metals' empty p shells aren't projected on, so their neighbours' counts and shares take in part of that weight."], "structure": {"origin_choice": 2, "cell": {"a": 3.588, "c": 8.347}, "sites": [["Ga", "2a", 0.75, 0.25, 0], ["Zr", "2c", 0.25, 0.25, 0.2841], ["S", "2c", 0.25, 0.25, 0.6194]], "relaxed_in": "r²SCAN", "starting_structure": "a calculated one from the Alexandria database"}, "values": {"filled_shells": {"Ga 4s": {"electrons_per_atom": 1.0, "centre_eV": -6.26, "lower_mark_eV": -9.5, "upper_mark_eV": -2.4}, "Ga 4p": {"electrons_per_atom": 2.2, "centre_eV": -2.88, "lower_mark_eV": null, "upper_mark_eV": -0.4}, "Zr 4d": {"electrons_per_atom": 2.9, "centre_eV": -2.78, "lower_mark_eV": null, "upper_mark_eV": -0.3}, "S 3p": {"electrons_per_atom": 4.6, "centre_eV": -4.19, "lower_mark_eV": -5.9, "upper_mark_eV": -2.3}}, "states_at_the_fermi_level_per_eV_per_atom": 0.4, "mean_states_per_eV_per_atom_in_ranges_from_the_fermi_level": {"−1.5 to 0 eV": 0.56, "−0.3 to 0 eV": 0.53, "0 to 0.3 eV": 0.25, "0 to 1.5 eV": 0.26}, "shares_at_the_fermi_level_percent": {"Zr 4d": 53, "Ga 4p": 35, "S 3p": 7, "Ga 4s": 2, "the rest": 3}, "states_at_the_fermi_level_per_eV_per_atom_of_its_element": {"Ga 4s": 0.029, "Ga 4p": 0.41, "Zr 4d": 0.63, "S 3p": 0.08}}, "ground_state": {"method": "r²SCAN", "program": "our DFT code", "energy_above_hull_meV_per_atom": 29, "magnetic_order": "none"}, "notes_on_the_results": {"notes": ["Part of Ga 4p lies far down, among the s bands, which pull its lower mark down to −8.0 eV, so that isn't given as a value.", "Part of Zr 4d lies far down, among the s bands, which pull its lower mark down to −8.4 eV, so that isn't given as a value.", "Within 1.5 eV of the Fermi level the density of states, per eV and atom and averaged over about 0.1 eV, is highest (0.88) at −0.70 eV. It stays above half of that from −1.08 to −0.03 eV. Within 1.5 eV of the Fermi level it is lowest (0.21) at +0.50 eV."]}, "run_times": {"this_property": ["Our DFT code, r²SCAN single point with density of states (6 atoms, 500 k-points, 2,592-point k-mesh for the density of states): 28 s on 4 vCPUs (AMD EPYC)."]}}